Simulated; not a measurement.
{"material": "amorphous SiO₂/largely crystalline HfO₂ with an oxide layer of 75% Sn and 25% Mg", "family": "dipole layers between amorphous silica and largely crystalline hafnia", "design": {"dopant": "Sn", "codopant": "Mg", "share": 25}, "added_cations_1e14_per_cm2": {"Mg": 1.81, "Sn": 5.44}, "method": "Learned potentials made this structure. NEP89 quenched the two films, and PET-MAD relaxed them, and then, with every mass set to 25 u, melted the middle of the stack at 5000 K, held it at 3200 K for 4.5 ps, cooled it to 1400 K in 9 ps and then to 100 K, and relaxed it. r²SCAN at 500 eV (PAW, Γ point, dipole correction) then relaxed it for up to 12 steps, towards 0.12 eV/Å. Atoms tagged 0 stayed where the potentials put them, and those tagged 2 moved as one body. The undoped stacks' and crystalline oxides' values were calculated beforehand in the DFT code, with the same PAW files. A threshold shift is the vacuum step of a blank, which is the same stack with a layer of HfO₂, less this stack's.", "check_against_measurements": "This method missed its check: for six elements, differences between mean shifts were 0.32 V off, where 0.25 was allowed and predicting no change gives 0.44. That supports a large change's direction, and not its size. The other quantities are unchecked. No measured shift was compared for Sn.", "limits": "There is no silicon channel, gate metal or fixed charge, and the layer was put at the interface by hand. The potentials have no explicit long-range electrostatics. PET-MAD's energies favour large dipoles more than r²SCAN's do, so it probably exaggerates differences between layers. The slab's free faces can set its gap. The melt's height is fixed by an assumed volume for each oxide, which the added thickness mostly repeats.", "note": "This is one small glass. Its step scatters from glass to glass by 0.6 to 1.2 V, depending on the layer, so only the mean of many is a prediction. A state's shares are as the DFT code divides it among the atoms, and another division would give other shares.", "zero_of_the_shifts": "The blank only adds HfO₂ to HfO₂, which should shift nothing, yet its vacuum step lies 0.26 ± 0.05 V from that of the stack with no layer, for an unknown cause. So the zero of these shifts is unsure by about that much, and those from the blank were mostly more negative than the measured ones. This layer's mean shift is negative from the blank and positive from the stack with no layer, so the calculation doesn't show which way it moves a threshold.", "threshold_shift_of_all_cells_V": {"mean": -0.098, "standard_error": 0.077, "cells": 116, "mean_from_the_stack_with_no_layer": 0.179}, "r2SCAN": {"vacuum_step_hafnia_less_silica_eV": -2.264, "slab_gap_eV": 3.213, "highest_filled_state_shares": {"O": 0.95, "Si": 0.02, "Hf": 0.02, "Mg": 0.01, "Sn": 0.01}, "lowest_empty_state_shares": {"O": 0.6, "Si": 0.01, "Hf": 0.06, "Mg": 0.02, "Sn": 0.31}, "threshold_shift_V": 0.624, "largest_force_left_eV_per_angstrom": 0.181, "dopants": {"Mg": {"effective_coordination_number": 3.77, "oxygen_bond_angstrom": 1.982, "share_of_its_oxygens_on_Si": 0.12, "share_of_its_oxygens_on_Hf": 0.75}, "Sn": {"effective_coordination_number": 4.87, "oxygen_bond_angstrom": 2.026, "share_of_its_oxygens_on_Si": 0.24, "share_of_its_oxygens_on_Hf": 0.52}}, "Si_O_Si_bridges": 45, "oxygens_on_one_Si": 6, "O_O_bonds": 0}, "HSE06_on_that_structure": {"vacuum_step_hafnia_less_silica_eV": -2.376, "slab_gap_eV": 4.277}, "structure_from_the_learned_potentials": {"cell_angstrom": [10.5, 10.5, 29.0], "elements": "O O Si O Si O Si O O O O Si O Si O O Si O O O O O O Si O O O O Si O O O Si Si Si O O Si O O Si O Si O O Si Si O O Si O Si Si O Si Si O O O O O O O O O O O Si O O Si Si O O Hf Hf O O O Hf Hf O O O O Hf Hf O Hf O Hf Hf O O O O O O O Hf Hf O O O O O O O O O Hf Hf O O O Hf Hf O O Hf O Hf O O O O Hf O Hf Hf O Hf Hf O O O O O Hf O Hf O O O O O Mg O O O O Mg Sn Sn Sn O O O O O Sn O Sn O O Sn", "tags": "0000110011101101010100000011000010000101101100111010111101000110010010101112212211121221222121112122111121111221121212222122211122211222121212211111111111111111111111", "positions_angstrom": [[2.664, 7.051, 7.534], [5.564, 3.476, 8.005], [6.219, 0.589, 7.035], [2.446, 10.055, 8.945], [4.072, 4.291, 11.846], [8.928, 1.422, 10.482], [6.163, 3.412, 6.504], [1.375, 8.033, 5.501], [8.118, 9.345, 11.842], [6.664, 6.531, 10.095], [1.186, 10.441, 16.189], [8.824, 4.387, 7.322], [4.738, 5.824, 11.866], [4.998, 10.346, 14.691], [7.292, 1.156, 8.147], [0.474, 5.488, 11.271], [5.41, 6.345, 6.011], [4.079, 7.182, 9.825], [6.736, 7.254, 5.702], [10.436, 9.792, 10.165], [0.376, 8.959, 7.752], [8.032, 5.595, 8.002], [9.531, 3.603, 8.563], [0.558, 3.048, 8.585], [3.46, 4.846, 8.583], [6.916, 9.828, 6.3], [6.101, 10.059, 15.96], [6.462, 0.352, 10.658], [0.179, 8.973, 6.154], [4.008, 6.889, 5.317], [3.392, 2.081, 8.605], [5.607, 4.732, 5.687], [1.032, 3.977, 11.44], [7.649, 8.38, 6.492], [3.836, 6.4, 8.46], [9.908, 4.815, 6.182], [5.872, 1.86, 6.038], [9.734, 9.497, 11.626], [5.21, 6.528, 7.61], [1.294, 7.672, 9.884], [9.464, 1.723, 12.027], [7.77, 8.082, 8.103], [5.313, 7.016, 10.867], [9.249, 6.909, 9.943], [9.162, 8.438, 5.855], [3.307, 0.58, 7.983], [7.902, 6.79, 9.072], [4.752, 8.198, 17.767], [10.485, 2.991, 12.202], [0.934, 4.253, 6.076], [2.481, 4.179, 12.164], [4.21, 3.451, 8.869], [7.392, 1.448, 9.839], [5.908, 10.342, 13.28], [1.077, 9.15, 9.184], [6.521, 9.735, 11.876], [0.987, 2.714, 5.455], [4.396, 3.549, 10.46], [1.383, 4.032, 7.606], [1.86, 5.415, 5.443], [4.829, 0.07, 7.731], [1.223, 3.186, 10.032], [6.919, 2.917, 10.406], [2.594, 0.757, 6.528], [7.766, 3.491, 6.523], [10.164, 0.316, 12.512], [0.278, 0.039, 5.647], [2.464, 6.873, 5.914], [5.583, 8.472, 11.474], [0.528, 1.597, 7.836], [0.118, 6.988, 10.801], [1.073, 1.298, 6.306], [7.388, 8.681, 17.945], [2.433, 6.904, 19.85], [9.019, 5.102, 19.532], [2.614, 8.638, 23.262], [1.143, 8.641, 21.869], [10.196, 1.417, 18.085], [9.114, 8.649, 21.662], [2.616, 1.636, 23.262], [8.854, 8.663, 19.524], [10.281, 10.312, 20.04], [5.692, 4.152, 15.668], [1.468, 10.389, 23.683], [7.56, 5.033, 18.104], [2.615, 5.134, 23.26], [0.031, 3.387, 22.147], [2.514, 3.555, 19.364], [7.868, 5.14, 23.246], [3.913, 6.887, 23.632], [5.278, 6.889, 22.157], [3.563, 1.782, 19.499], [3.911, 10.387, 23.637], [7.706, 3.301, 19.863], [10.262, 8.658, 17.956], [4.209, 1.182, 14.976], [9.114, 1.639, 21.664], [7.551, 1.711, 17.763], [1.146, 5.137, 21.864], [5.275, 10.388, 22.159], [3.602, 5.218, 19.573], [7.809, 6.91, 19.753], [5.115, 10.199, 19.797], [2.339, 8.726, 18.03], [3.86, 8.642, 21.676], [1.424, 7.461, 16.064], [10.271, 6.947, 19.964], [5.015, 3.405, 20.031], [5.024, 1.711, 18.084], [6.39, 8.64, 21.863], [5.279, 3.388, 22.156], [0.808, 3.273, 17.671], [10.235, 3.352, 19.922], [6.392, 1.637, 21.87], [0.028, 5.191, 18.089], [0.033, 6.889, 22.145], [3.691, 8.635, 19.576], [9.165, 6.892, 23.615], [6.722, 10.386, 23.681], [7.867, 8.64, 23.248], [9.118, 5.14, 21.662], [6.391, 6.795, 18.3], [1.468, 3.389, 23.683], [9.163, 10.391, 23.625], [3.864, 1.635, 21.676], [2.566, 10.448, 19.868], [1.119, 10.403, 18.418], [8.838, 10.152, 15.732], [7.869, 1.637, 23.252], [0.03, 10.391, 22.149], [3.912, 3.384, 23.632], [6.326, 0.01, 18.136], [8.902, 1.657, 19.598], [6.392, 5.14, 21.862], [6.723, 3.392, 23.678], [1.47, 6.886, 23.678], [5.04, 6.907, 19.994], [9.162, 3.39, 23.618], [1.082, 6.931, 18.284], [3.864, 5.134, 21.676], [6.352, 3.384, 18.395], [1.146, 1.64, 21.867], [6.724, 6.89, 23.676], [7.749, 10.451, 19.65], [10.158, 3.054, 16.201], [4.112, 6.278, 15.175], [2.568, 1.407, 15.876], [10.36, 8.038, 12.042], [3.923, 9.109, 14.79], [8.168, 2.013, 12.969], [9.23, 7.58, 15.221], [9.066, 1.5, 16.342], [7.503, 8.555, 15.493], [6.822, 3.317, 12.37], [3.855, 4.626, 16.285], [2.36, 3.399, 16.193], [5.016, 5.024, 18.066], [6.711, 6.816, 16.315], [6.551, 7.726, 13.938], [2.246, 1.52, 17.906], [6.189, 5.868, 14.597], [2.73, 5.812, 17.62], [3.395, 7.897, 16.224], [4.93, 3.455, 12.93], [7.334, 4.98, 13.236], [0.002, 8.918, 15.792]]}, "structure_after_r2SCAN": {"cell_angstrom": [10.5, 10.5, 29.0], "elements": "O O Si O Si O Si O O O O Si O Si O O Si O O O O O O Si O O O O Si O O O Si Si Si O O Si O O Si O Si O O Si Si O O Si O Si Si O Si Si O O O O O O O O O O O Si O O Si Si O O Hf Hf O O O Hf Hf O O O O Hf Hf O Hf O Hf Hf O O O O O O O Hf Hf O O O O O O O O O Hf Hf O O O Hf Hf O O Hf O Hf O O O O Hf O Hf Hf O Hf Hf O O O O O Hf O Hf O O O O O Mg O O O O Mg Sn Sn Sn O O O O O Sn O Sn O O Sn", "tags": "0000110011101101010100000011000010000101101100111010111101000110010010101112212211121221222121112122111121111221121212222122211122211222121212211111111111111111111111", "positions_angstrom": [[2.664, 7.051, 7.534], [5.564, 3.476, 8.005], [6.219, 0.589, 7.035], [2.446, 10.055, 8.945], [4.088, 4.258, 11.841], [8.938, 1.376, 10.46], [6.163, 3.412, 6.504], [1.375, 8.033, 5.501], [8.317, 9.12, 11.346], [6.68, 6.52, 10.04], [2.413, 10.007, 15.793], [8.824, 4.387, 7.322], [4.75, 5.769, 11.813], [6.108, 10.158, 14.605], [7.292, 1.156, 8.147], [0.509, 5.424, 11.248], [5.41, 6.345, 6.011], [4.104, 7.2, 9.818], [6.736, 7.254, 5.702], [10.633, 9.827, 10.145], [0.376, 8.959, 7.752], [8.032, 5.595, 8.002], [9.531, 3.603, 8.563], [0.558, 3.048, 8.585], [3.46, 4.846, 8.583], [6.916, 9.828, 6.3], [7.343, 9.76, 15.692], [6.511, 0.109, 10.456], [0.179, 8.973, 6.154], [4.008, 6.889, 5.317], [3.392, 2.081, 8.605], [5.607, 4.732, 5.687], [1.066, 3.916, 11.436], [7.649, 8.38, 6.492], [3.836, 6.4, 8.46], [9.908, 4.815, 6.182], [5.872, 1.86, 6.038], [9.881, 9.424, 11.509], [5.21, 6.528, 7.61], [1.339, 7.596, 9.808], [9.505, 1.65, 11.988], [7.77, 8.082, 8.103], [5.343, 6.946, 10.835], [9.309, 6.862, 9.902], [9.162, 8.438, 5.855], [3.307, 0.58, 7.983], [7.938, 6.789, 9.063], [6.086, 7.733, 17.376], [10.564, 2.883, 12.187], [0.934, 4.253, 6.076], [2.503, 4.134, 12.168], [4.21, 3.451, 8.869], [7.388, 1.353, 9.825], [6.655, 10.223, 13.086], [1.151, 9.092, 9.139], [6.788, 9.528, 11.639], [0.987, 2.714, 5.455], [4.388, 3.51, 10.464], [1.383, 4.032, 7.606], [1.86, 5.415, 5.443], [4.829, 0.07, 7.731], [1.251, 3.158, 10.017], [6.8, 2.689, 10.538], [2.594, 0.757, 6.528], [7.766, 3.491, 6.523], [10.15, 0.214, 12.476], [0.278, 0.039, 5.647], [2.464, 6.873, 5.914], [5.698, 8.322, 11.591], [0.528, 1.597, 7.836], [0.18, 6.914, 10.748], [1.073, 1.298, 6.306], [8.733, 8.228, 17.479], [3.81, 6.442, 19.42], [10.369, 4.662, 19.1], [4.024, 8.17, 22.816], [2.554, 8.173, 21.423], [11.513, 0.969, 17.666], [10.524, 8.181, 21.216], [4.026, 1.168, 22.816], [10.222, 8.206, 19.097], [11.671, 9.855, 19.606], [6.895, 3.864, 14.716], [2.878, 9.921, 23.237], [8.898, 4.562, 17.67], [4.025, 4.666, 22.814], [1.442, 2.919, 21.701], [3.864, 3.154, 18.946], [9.278, 4.671, 22.8], [5.323, 6.418, 23.186], [6.688, 6.42, 21.71], [4.874, 1.374, 19.081], [5.322, 9.919, 23.191], [9.086, 2.872, 19.486], [11.587, 8.202, 17.54], [5.455, 1.05, 14.961], [10.525, 1.17, 21.218], [8.897, 1.288, 17.384], [2.557, 4.668, 21.418], [6.686, 9.92, 21.713], [4.997, 4.785, 19.075], [9.179, 6.46, 19.27], [6.521, 9.668, 19.43], [3.662, 8.287, 17.637], [5.27, 8.174, 21.23], [2.671, 7.025, 15.677], [11.645, 6.485, 19.536], [6.373, 3.01, 19.602], [6.381, 1.235, 17.774], [7.8, 8.171, 21.417], [6.689, 2.919, 21.71], [2.128, 2.846, 17.283], [11.616, 2.898, 19.457], [7.802, 1.168, 21.424], [1.35, 4.756, 17.641], [1.443, 6.42, 21.699], [5.048, 8.181, 19.161], [10.575, 6.423, 23.168], [8.132, 9.918, 23.235], [9.277, 8.171, 22.802], [10.528, 4.672, 21.215], [7.744, 6.33, 17.818], [2.878, 2.92, 23.237], [10.573, 9.923, 23.179], [5.274, 1.167, 21.23], [3.957, 10.015, 19.402], [2.458, 9.973, 17.973], [10.125, 9.743, 15.388], [9.28, 1.169, 22.806], [1.44, 9.923, 21.703], [5.322, 2.916, 23.186], [7.669, -0.424, 17.787], [10.26, 1.206, 19.18], [7.802, 4.671, 21.416], [8.133, 2.924, 23.231], [2.88, 6.417, 23.232], [6.443, 6.377, 19.522], [10.573, 2.922, 23.172], [2.423, 6.469, 17.85], [5.274, 4.666, 21.23], [7.716, 2.911, 18.036], [2.556, 1.171, 21.421], [8.134, 6.422, 23.23], [9.138, 9.984, 19.238], [11.593, 2.54, 15.736], [5.32, 6.002, 14.739], [3.634, 1.09, 15.427], [10.521, 7.991, 11.987], [4.988, 8.979, 14.75], [8.304, 1.953, 13.026], [10.427, 7.15, 14.896], [10.4, 1.078, 15.928], [8.766, 8.234, 15.202], [6.839, 3.137, 12.506], [5.175, 4.199, 15.668], [3.634, 3.081, 15.837], [6.36, 4.453, 17.45], [7.967, 6.379, 15.825], [7.709, 7.719, 13.615], [3.541, 1.127, 17.499], [7.281, 5.835, 14.015], [4.14, 5.472, 17.153], [4.629, 7.476, 15.913], [4.908, 3.433, 12.983], [7.646, 4.936, 12.344], [1.254, 8.457, 15.393]]}, "run_times": ["melt and quench of 2 cells with the learned potential PET-MAD, 64 runs (166 atoms): 2,126 to 6,181 s each on 4 vCPUs (AMD EPYC, Intel Xeon).", "r²SCAN relaxation, 127 runs (166 atoms): 137 to 1,280 s each on 16 vCPUs (AMD EPYC, Intel Xeon).", "HSE06 single point, 4 runs (166 atoms): 487 to 764 s each on 16 vCPUs (AMD EPYC, Intel Xeon)."]}